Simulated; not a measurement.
{"formula": "La2Fe3CoSi4", "space_group": "P-4m2", "property": "relaxed structure and formation energy", "method": {"name": "r²SCAN", "program": "dft", "known_error": "On magnetic metals in our tests, it missed measured formation enthalpies by 0.08 eV per atom and volumes by 2% on average. Its competing phases and elements may have used any of our builds. Put on one zero, their energies agreed within 0.13 meV per atom in nine of ten, but about one magnetic run in fifty ended in another state."}, "notes": ["A learned potential took the relaxation's first steps, and DFT finished it. No distortion of lower symmetry was looked for, except any that an order of spins or orbitals brings, so the crystal may be unstable against one.", "The hull is built from a list of measured and predicted phases of these elements, in the same method. Most of those were relaxed by a learned potential and then loosely by DFT, which in a few left the potential's cell as it was.", "In our tests the cohesive energies of 22 transition metals missed by 0.4 eV per atom on average, and a compound carries its elements' errors in proportion.", "The states at the Fermi level are averaged over about 0.1 eV.", "A label such as Fe1 counts that element's sites, in the structure's order.", "Our list of phases has no other structure of this formula, so none was compared.", "r²SCAN puts the magnetic metals Cr, Fe and Co too low in energy beside many of their compounds, so one that has been made can seem unstable, most of all where that element is among its competing phases. In our tests, the formation energies of CoSb, Co₂P, Zr₂Co, HfCo₂, FeGe, FeSi and Cr₃Si lay about 0.1 to 0.2 eV per atom above measured ones, but those of Pt's alloys with Cr or Fe (CrPt₃, FePt, FePt₃ and Fe₃Pt) lay about as far below.", "r²SCAN can give a metal moments that are too large, or that the real one lacks, and can choose the wrong order."], "caution": "Some of these results are doubtful; see the notes after them.", "values": {"formation_energy_eV_per_atom": -0.517, "energy_above_hull_meV_per_atom": 38, "cohesive_energy_eV_per_atom": 5.04, "band_gap_eV": 0.0, "states_at_fermi_level_per_eV_per_atom": 0.5, "unenhanced_sommerfeld_coefficient_mJ_per_K2_per_mol_of_atoms": 1.18, "density_g_per_cm3": 6.07, "volume_Å3_per_atom": 16.88, "magnetic_order": "antiferromagnetic", "kind_of_order_is_decided_in_this_method": true, "net_moment_μB_per_formula_unit": 0.0, "dimensions_of_bonding": 3, "is_polar": false, "nearest_neighbours_Å": {"Co–Si": 2.33, "Fe–Si": 2.33, "La–Si": 3.18}, "neighbours": {"La": "8 Si (4 at 3.18 and 4 at 3.20 Å), 6 Fe (2 at 3.22 and 4 at 3.27 Å) and 2 Co at 3.22 Å [1 more Si at 3.61 Å]", "Fe1 and Fe2": "4 Si at 2.38 Å, 4 Fe at 2.89 Å and 4 La at 3.27 Å", "Fe3": "4 Si at 2.33 Å, 4 Co at 2.89 Å and 4 La at 3.22 Å", "Co": "4 Si at 2.33 Å, 4 Fe at 2.89 Å and 4 La at 3.22 Å", "Si1": "2 Fe at 2.33 Å, 2 Co at 2.33 Å, 1 Si at 2.70 Å and 4 La at 3.20 Å [1 more La at 3.61 Å]", "Si2": "4 Fe at 2.38 Å, 1 Si at 2.70 Å and 4 La at 3.18 Å [1 more La at 3.76 Å]"}, "lowest_mixture_of_other_formulas": [{"formula": "LaFe3Si2", "space_group": "P6_3/mmc", "share_of_atoms": 0.6, "formation_energy_eV_per_atom": -0.456, "structure_is_from": "Alexandria"}, {"formula": "LaCoSi2", "space_group": "R-3m", "share_of_atoms": 0.4, "formation_energy_eV_per_atom": -0.705, "structure_is_from": "Alexandria"}], "energy_above_that_mixture_meV_per_atom": 38}, "structure": {"cell": {"a": 4.094, "c": 10.074}, "sites": [["La", "2g", 0, 0.5, 0.2527], ["Fe", "1a", 0, 0, 0], ["Fe", "1b", 0.5, 0.5, 0], ["Fe", "1c", 0.5, 0.5, 0.5], ["Co", "1d", 0, 0, 0.5], ["Si", "2g", 0, 0.5, 0.6109], ["Si", "2g", 0, 0.5, 0.8792]], "relaxed_in": "r²SCAN", "before_relaxation": {"source": "a guess, made by putting other elements into another crystal's structure, and relaxing or resizing it with learned potentials", "space_group": "P-4m2", "cell": {"a": 4.04, "c": 9.891}, "sites": [["La", "2g", 0, 0.5, 0.2475], ["Fe", "1a", 0, 0, 0], ["Fe", "1b", 0.5, 0.5, 0], ["Fe", "1c", 0.5, 0.5, 0.5], ["Co", "1d", 0, 0, 0.5], ["Si", "2g", 0, 0.5, 0.6069], ["Si", "2g", 0, 0.5, 0.8971]]}}, "notes_on_the_results": {"notes": ["The formation energy is relative to double hcp La, ferromagnetic bcc Fe, ferromagnetic fcc Co (lower in r²SCAN than its usual form) and diamond Si.", "In its magnetic order, a distortion strains the crystal by up to 1.0%, which is averaged out in the structure that is given."]}, "run_times": {"relaxation_and_ground_state": ["The learned potential PET-OMat, first guess at the structure, which DFT may not use (10 atoms): 12 s on 4 vCPUs (Intel Xeon).", "r²SCAN single point, 5 runs (10 atoms, spin-polarised): from 51 s to 5.1 min (both of those: 256 k-points, light settings) on 4 vCPUs (AMD EPYC), summing to 11 min.", "r²SCAN single point, 2 runs (20 atoms, 128 k-points, spin-polarised, light settings): 51 s to 1.8 min each on 16 vCPUs (AMD EPYC).", "r²SCAN relaxation (10 atoms, 256 k-points, spin-polarised, 7 steps): 28 s on 16 vCPUs (AMD EPYC).", "r²SCAN single point, 12 runs (10 atoms, 256 k-points, light settings): from 21 s to 43 s (spin-polarised) on 4 vCPUs (AMD EPYC), summing to 6.3 min.", "r²SCAN single point, 16 runs (spin-polarised): from 20 s to 47 s (both of those: 20 atoms, 128 k-points, light settings) on 16 vCPUs (AMD EPYC), summing to 7.7 min.", "r²SCAN single point, 7 runs (spin-polarised): from 17 s (10 atoms, 576 k-points) to 51 s (20 atoms, 288 k-points) on 16 vCPUs (AMD EPYC), summing to 3.7 min.", "r²SCAN single point, 6 runs (10 atoms, 256 k-points, spin-polarised, light settings): 25 to 53 s each on 4 vCPUs (AMD EPYC), summing to 3.3 min.", "r²SCAN relaxation, 7 runs: from 12 s (10 atoms, 256 k-points, 6 steps) to 1.9 min (20 atoms, 135 k-points, spin-polarised, 9 steps) on 16 vCPUs (AMD EPYC), summing to 5.7 min.", "r²SCAN single point with band energies (20 atoms, 288 k-points, bands at 248 k-points, spin-polarised): 2.6 min on 16 vCPUs (AMD EPYC).", "Together these used 7.5 vCPU-hours."]}}